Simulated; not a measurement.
{"formula": "Pd2ZrIn", "space_group": "Fm-3m", "property": "shifts of the vibrations at Γ with pressure", "method": {"name": "harmonic modes at Γ, from force constants by perturbation theory in r²SCAN, in cells with 2% less and more volume, with the shape and atoms relaxed", "program": "The DFT code, with our own scripts for the modes and their slopes", "known_error": "In our only test on a metal, Sb, the slope was nearly twice the measured one, while in 14 insulators without moments, half of 62 measured slopes, all under 10 cm⁻¹ per GPa, were met within 0.4."}, "notes": ["A Grüneisen parameter is −d ln ν/d ln V, and a slope is that times the frequency over the bulk modulus, both at zero pressure and 0 K.", "In our tests, two codes' Grüneisen parameters differed by up to 0.15 for lines above 170 cm⁻¹, and mostly by up to 0.4 for those from 90 to 150, and none under 90 was compared. For a line near 90 cm⁻¹ that pressure softens fast, they were −5.9 and −4.4.", "In our tests on 20 non-magnetic metals in r²SCAN, 1.5 times the k-points along each axis changed the highest line's Grüneisen parameter by 3% or less in 18, and by 10 and 14% in the other two.", "The k-points can move a metal's low modes far: in our tests a denser mesh raised one by half in one metal, and made a large imaginary one real in another."], "caution": "Some of these results are doubtful; see the notes after them.", "values": {"highest_mode_slope_cm-1_per_GPa": 2.4, "highest_mode_gruneisen_parameter": 2.2, "least_gruneisen_parameter_of_modes_from_50_cm-1": 2.2, "modes": [{"frequency_cm-1": 70, "symmetry": "T2g", "allowed_in": "Raman", "gruneisen_parameter": 5.8, "slope_cm-1_per_GPa": 2.7, "kinetic_energy_and_motion": "Pd 100%"}, {"frequency_cm-1": 146, "symmetry": "T1u", "allowed_in": "infrared", "gruneisen_parameter": 2.6, "slope_cm-1_per_GPa": 2.5, "kinetic_energy_and_motion": "In 54%, Pd 43%"}, {"frequency_cm-1": 167, "symmetry": "T1u", "allowed_in": "infrared", "gruneisen_parameter": 2.2, "slope_cm-1_per_GPa": 2.4, "kinetic_energy_and_motion": "Zr 75%, In 18%"}], "bulk_modulus_GPa": 151}, "structure": {"cell": {"a": 6.581}, "sites": [["Pd", "8c", 0.25, 0.25, 0.25], ["Zr", "4a", 0, 0, 0], ["In", "4b", 0.5, 0.5, 0.5]], "relaxed_in": "r²SCAN", "starting_structure": "a calculated one from the Materials Cloud three-dimensional crystals database, as copied in the data set Massive Atomic Diversity"}, "ground_state": {"method": "r²SCAN", "program": "dft", "energy_above_hull_meV_per_atom": 0, "magnetic_order": "none"}, "notes_on_the_results": {"notes": ["If it's really a metal, free electrons largely hide the infrared lines.", "A separate calculation of its harmonic spectrum, by frozen waves, found no imaginary mode at its own wavevectors."]}, "run_times": {"this_property": ["r²SCAN relaxation in a fixed cell, 3 runs (4 atoms, 14×14×14 k-mesh, 1 step): 9 s each on 4 vCPUs (AMD EPYC), summing to 27 s.", "r²SCAN DFPT Γ-point phonons with their ground state, 3 runs (4 atoms, 14×14×14 k-mesh): 2.0 min each on 16 vCPUs (AMD EPYC), summing to 6.0 min.", "Together these used 98 vCPU-minutes."]}}